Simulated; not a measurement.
{"formula": "La2Rh2Sn3", "space_group": "C2/m", "property": "orbital make-up of the electronic states", "method": {"name": "r²SCAN, with Löwdin's projections of the states", "program": "our DFT code", "known_error": "In our tests on 61 crystals, our DFT code and VASP agreed within 0.05 eV on a centre and 1 point on a share nine times in ten, but another choice of orbitals often changes a share by 10 to 60% of itself, and typically moves a centre by 0.1 eV, or by 0.3 for an early metal's d and 0.7 for a metal's p."}, "notes": ["Our DFT code projects the states on free atoms' orbitals, made orthogonal by Löwdin's method, and our own script averages over energy, so counts and shares are approximate.", "A shell's centre is the mean energy of the middle 80% of its filled states, over all its element's atoms, and its marks are the means around their 10% and 90% points. Its count includes its share of the bonds, so a formally empty shell has one too.", "Energies are from the Fermi level, and states are counted down to −12 eV, or −17 for La 5d, Sn 5s and Sn 5p. A shell may have gaps between its marks, so its centre is a mean and needn't be a level. Weight in a distant band can pull a mark far out, and the centre too.", "Densities of states are of both spins, and are converged to about 5%, except beside narrow peaks and in dips. Those at the Fermi level are averaged over about 0.1 eV, so beside a steep edge they take in its tail.", "The rest of the states lies in shells that aren't named, such as most elements' outer s, or in no orbital, as between the atoms. Most metals' empty p shells aren't projected on, so their neighbours' counts and shares take in part of that weight.", "The d shell of La is wide enough to take in part of the neighbours' states, so its weight in the filled states and at the Fermi level can be too high.", "The f shell of La is empty in the free atom, so its count is mixed in from other states, and its weight in the filled states and at the Fermi level depends much on the projection.", "These states are calculated without spin–orbit coupling, which would split Sn 5p."], "values": {"filled_shells": {"La 5d": {"electrons_per_atom": 2.1, "centre_eV": -2.24, "lower_mark_eV": -6.5, "upper_mark_eV": -0.2}, "La 4f": {"electrons_per_atom": 0.2, "centre_eV": -1.69, "lower_mark_eV": -4.1, "upper_mark_eV": -0.2}, "Rh 4d": {"electrons_per_atom": 8.4, "centre_eV": -2.4, "lower_mark_eV": -3.9, "upper_mark_eV": -1.2}, "Sn 5s": {"electrons_per_atom": 1.3, "centre_eV": -7.72, "lower_mark_eV": -9.5, "upper_mark_eV": -3.1}, "Sn 5p": {"electrons_per_atom": 2.6, "centre_eV": -2.98, "lower_mark_eV": -6.2, "upper_mark_eV": -0.6}}, "states_at_the_fermi_level_per_eV_per_atom": 0.62, "mean_states_per_eV_per_atom_in_ranges_from_the_fermi_level": {"−1.5 to 0 eV": 0.65, "−0.3 to 0 eV": 0.69, "0 to 0.3 eV": 0.49, "0 to 1.5 eV": 0.61}, "shares_at_the_fermi_level_percent": {"La 5d": 38, "Sn 5p": 27, "Rh 4d": 20, "La 4f": 4, "Sn 5s": 3, "the rest": 8}, "states_at_the_fermi_level_per_eV_per_atom_of_its_element": {"La 5d": 0.84, "La 4f": 0.08, "Rh 4d": 0.43, "Sn 5s": 0.048, "Sn 5p": 0.39}}, "structure": {"cell": {"a": 10.875, "b": 4.46, "c": 7.485, "beta": 115}, "sites": [["La", "4i", 0.354, 0, 0.2105], ["Rh", "4i", 0.3637, 0, 0.7819], ["Sn", "2a", 0, 0, 0], ["Sn", "4i", 0.1302, 0, 0.4465]], "relaxed_in": "r²SCAN", "starting_structure": "a calculated one from the Alexandria database"}, "ground_state": {"method": "r²SCAN", "program": "our DFT code", "energy_above_hull_meV_per_atom": 105, "magnetic_order": "none"}, "notes_on_the_results": {"notes": ["Within 1.5 eV of the Fermi level the density of states, per eV and atom and averaged over about 0.1 eV, is highest (0.87) at +0.75 eV. Within 1.5 eV of the Fermi level it is lowest (0.45) at +0.45 eV."]}, "run_times": {"this_property": ["Our DFT code, r²SCAN single point with density of states (7 atoms, 486 k-points, 2,560-point k-mesh for the density of states): 41 s on 16 vCPUs (AMD EPYC)."]}}